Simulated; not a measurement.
{"property": "adsorption energy", "adsorbate": "InMe3", "adsorbate_name": "trimethylindium", "adsorbate_formula": "C3H9In", "surface": "graphite(0001)", "series": ["Adsorption of InMe3 on layered materials, changing the material"], "definition": "The energy of the slab with one adsorbate, less those of the relaxed clean slab and the free adsorbate, so that a negative one means binding. It has no zero-point, thermal or spin–orbit term.", "method": "Plane-wave PAW DFT, with a dipole correction and Gaussian smearing of 0.2 eV, extrapolated to none. r²SCAN+rVV10 relaxed the slabs at a cutoff of 570 eV with a shifted 3×3 mesh. rev-vdW-DF2 and RPBE-D3 are self-consistent single points on those structures, at 510 eV. D3 is the dftd3 library's, with zero damping for RPBE. The free adsorbate is in a box, at Γ with 0.01 eV of smearing, relaxed from a conformer that the learned potential OrbMol chose. The DFT code's cutoffs are the middle of a smooth edge, and its single points have its search for lower electronic states. The slab's runs have no spin.", "slab": "The slab was cut from the bulk crystal, with 3 sheets. The lowest 2 are held. Its cell has 150 C, and one adsorbate on one side, which is 0.77 per nm².", "search": "The learned potential PET-MAD with D3 and another learned potential proposed poses from 240 starts and 48 further moves. DFT took a few steps in 8 trials, and went on to relax 3. The search was for the whole molecule, and didn't look for its reactions, whose products may lie much lower. Starts were put in contact, so a barrier may lie between the gas and a structure here.", "known_errors": "Against 9 measured energies of hydrocarbons, N₂ and CO on graphite or graphene, r²SCAN+rVV10 passed our check. It missed them by 0.01 eV on average (3% of their mean), and changes between like cases by 0.02 eV (7%). The other methods' errors in the energies were 6% in rev-vdW-DF2 and 6% in RPBE-D3. None of those adsorbates had In, so this case counts as unchecked. In 76 adsorptions of molecules on silicon and, less often, its oxide and nitride, mostly weak ones, the mean differences from our values corrected to CCSD(T) were 8% (0.05 eV) for r²SCAN+rVV10, 10% for rev-vdW-DF2, 12% for ωB97M-V, 15% for RPBE-D3 and 17% for HSE06-D3. In 70 random cases, two searches that were at least as thorough as this one differed by over 0.05 eV in five (by up to 1.2 eV, or about 50%), and in a sixth only one of them found a minimum with the molecule whole. So a lower structure is missed in a few per cent or more. In 25 cases, 1.3 to 2 times the area moved the energy by 0.02 eV on average (1%), and 0.19 at most. In 27 cases on nine crystalline faces, a slab half as thick again moved it by 0.01 eV on average (1%) and 0.08 at most, but on rutile TiO₂(110) the thickness moved it by up to 0.3 eV (12%).", "adsorption_energy_eV": {"r²SCAN+rVV10": -0.63, "rev-vdW-DF2": -0.56, "RPBE-D3": -0.57}, "agreement": "The 3 functionals agree on the sign. They span 0.07 eV, or 11% of r²SCAN+rVV10's value.", "log10_of_the_desorption_rate_per_s": {"about": "Only an estimate, which takes the binding energy for the barrier. Its prefactor of 1e16 per second is assumed, and could be off by two or three powers of ten. Each 0.1 eV of error in the energy is about another, and r²SCAN+rVV10 mostly binds too strongly, so the true rate is probably higher, and may lie outside the range. A reaction may come first.", "150 °C": {"r²SCAN+rVV10": 8, "range_over_the_functionals": [8, 9]}, "300 °C": {"r²SCAN+rVV10": 10, "range_over_the_functionals": [10, 11]}}, "in_r²SCAN+rVV10": {"geometry": {"about": "A bond here is a distance within 0.4 Å of the sum of two covalent radii, or 0.3 Å with H.", "binding": "No atom of it is within bonding distance of the surface, and it has no ordinary hydrogen bond.", "pair_that_comes_nearest_to_a_bond_ang": {"adsorbate In to surface C": 3.19}, "height_of_its_lowest_In_over_the_outermost_C_ang": 3.18, "largest_move_in_the_slab_but_for_H_ang": {"C": 0.05}, "shortest_distance_to_its_periodic_images_ang": 7.58}, "parts_of_the_energy_eV": {"straining_the_slab": 0.0, "straining_the_adsorbate": 0.02, "joining_the_two_in_those_shapes": -0.65}, "rVV10's_term_within_the_whole_eV": -0.41, "bader_charges_e": {"net_on_the_adsorbate's_atoms": 0.0}, "dipole_of_the_free_adsorbate_debye": 0.01, "work_function_clean_and_covered_eV": [4.29, 4.43], "structure": {"about": "In Å, from the slab's nearest atom, with z along the outward normal.", "cell_ang": [[12.274, 0.0, 0.0], [-6.137, 10.629, 0.0], [0.0, 0.0, 28.0]], "adsorbate": ["In 1.26 2.10 3.20", "C 0.04 3.89 3.33", "H -0.15 4.10 4.39", "H -0.93 3.75 2.84", "H 0.54 4.76 2.90", "C 3.42 2.26 3.33", "H 3.70 2.31 4.39", "H 3.78 3.17 2.85", "H 3.92 1.40 2.89", "C 0.31 0.14 3.33", "H 0.92 -0.62 2.84", "H 0.21 -0.12 4.38", "H -0.68 0.14 2.88"], "nearest_atoms_of_the_slab": ["C 0.00 0.00 0.00", "C 3.68 0.71 0.01", "C 1.23 4.96 0.01", "C -1.23 0.71 0.01", "C 3.68 2.13 0.00", "C 0.00 4.25 0.00", "C 4.91 2.84 0.01", "C 0.00 -1.42 0.01", "C -1.23 4.96 0.01", "C 0.00 2.84 0.00", "C 2.46 2.84 0.00", "C 1.23 0.71 0.00", "C 1.23 2.13 0.01", "C 1.23 -2.12 0.02", "C 4.91 4.25 0.02", "C -2.45 4.25 0.02", "C -1.23 2.13 0.01", "C 2.46 0.00 0.01", "C 2.46 4.25 0.01", "C 2.46 -1.42 0.02", "C -2.45 2.84 0.02", "C 4.91 0.00 0.02", "C 3.68 4.96 0.02", "C -2.45 0.00 0.02", "C 1.23 6.38 0.02", "C 6.14 0.71 0.02", "C -1.23 -2.12 0.02", "C 6.14 2.13 0.02"]}}, "orbital_levels_from_the_vacuum_eV": {"about": "An empty level within 1.2 eV of the vacuum is left out.", "r²SCAN+rVV10": {"free_adsorbate": {"highest_filled": -6.04, "lowest_empty": -1.29}}}, "runs_below": "They are those on the slab with its adsorbate, and any that ran out of memory. The references' had like inputs, and are left out with their warnings. The first steps were stopped after six on purpose, which the DFT code can call a failure.", "run_times": ["relaxations with a learned potential, and not DFT (163 atoms): 27 s on one shared H100.", "search for poses with the learned potential PET-MAD-S 1.6.0 and D3 (163 atoms): 1,938 s on 16 vCPUs (Intel Xeon).", "r²SCAN+rVV10 first steps from several poses in the DFT code, 2 runs (163 atoms): 2,777 to 3,267 s each on 8 vCPUs (Intel Xeon).", "r²SCAN+rVV10 relaxation, 3 runs (163 atoms): 219 to 2,116 s each on 8 vCPUs (Intel Xeon).", "r²SCAN+rVV10 single point (163 atoms): 290 s on 8 vCPUs (AMD EPYC).", "rev-vdW-DF2 and RPBE single points (163 atoms): 259 s on 8 vCPUs (Intel Xeon)."]}